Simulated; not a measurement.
{"formula": "In7AlAs8", "space_group": "F-43m", "property": "band gap", "method": {"name": "HSE06, without phonons or spin–orbit coupling, but for the values that name the coupling", "program": "dft"}, "notes": ["Whether the gap is direct is left open, since the calculated cell is nearly 8 copies of a smaller one, whose bands it folds together.", "The change that spin–orbit coupling makes to the gap is from HSE06 made self-consistent with it.", "In our tests on 16 gaps under 4 eV, HSE06 with the coupling was 0.2 eV narrower than measured on average, and it can be 1 eV narrower in an ionic crystal."], "values": {"band_gap_eV": 0.7, "gap_type": null, "least_direct_gap_eV": null, "band_gap_with_spin_orbit_eV": 0.58}, "structure": {"cell": {"a": 12.055}, "sites": [["In", "4a", 0, 0, 0], ["In", "24g", 0.0007, 0.25, 0.25], ["Al", "4b", 0.5, 0.5, 0.5], ["As", "16e", 0.3804, 0.3804, 0.3804], ["As", "16e", 0.875, 0.875, 0.875]], "relaxed_in": "r²SCAN+rVV10", "starting_structure": "an ordered model of a disordered alloy, made by putting other elements into a structure from the Materials Project or the Crystallography Open Database and relaxing it with the learned potential PET-OMat"}, "ground_state": {"method": "r²SCAN+rVV10", "program": "dft", "energy_above_hull_meV_per_atom": 8, "band_gap_eV": 0.41, "magnetic_order": "none"}, "notes_on_the_results": {"on_the_method": {"known_error": "In our tests on 27 semiconductors to which it gave under 1 eV, HSE06 missed the measured gap by 0.2 eV on average."}}, "run_times": {"this_property": ["HSE06 single point (16 atoms, 4×4×4 k-mesh): 49 s on 16 vCPUs (AMD EPYC).", "r²SCAN+SOC single point with band energies (16 atoms, 3×3×3 k-mesh, with a search for the band edges over many further k-points): 14 s on 16 vCPUs (AMD EPYC).", "HSE06 single point with band energies (16 atoms, 16 k-points, bands at 1 k-point): 35 s on 16 vCPUs (AMD EPYC).", "HSE06+SOC single point (16 atoms, 16 k-points): 85 s on 32 vCPUs (AMD EPYC).", "r²SCAN single point, 2 runs (16 atoms): 6 s (3×3×3 k-mesh) and 12 s (5×5×5 k-mesh) on 4 vCPUs (AMD EPYC).", "r²SCAN single point with band energies (16 atoms, 4×4×4 k-mesh, bands at 32 k-points): 15 s on 16 vCPUs (AMD EPYC).", "r²SCAN single point with band energies (16 atoms, 4×4×4 k-mesh, bands at 2 k-points): 10 s on 4 vCPUs (AMD EPYC).", "Together these used 77 vCPU-minutes."]}}